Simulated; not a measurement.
{"formula": "Ga2AlN3", "space_group": "Imm2", "property": "effective masses", "method": {"name": "r²SCAN without spin–orbit coupling or phonons, as the bare bands' conductivity masses, averaged over each edge's carriers at 300 K", "program": "The DFT code and BoltzTraP2 26.3.1", "known_error": "In our tests against HSE06 with spin–orbit coupling, r²SCAN's mean masses were 8% off for the electrons of 12 semiconductors and 13% off for the holes of nine, which were mostly too light."}, "notes": ["A carrier's mass is the harmonic mean over directions.", "The distance to the next band is the least at one k-point, among the states within 0.1 eV of the edge.", "The remaining notes are on the crystal's structure and ground state.", "The gap in r²SCAN is typically 20 to 30% too narrow, by our tests."], "values": {"electron_mass_mₑ": 0.24, "electron_masses_by_direction_mₑ": {"along a": 0.23, "along b": 0.24, "along c": 0.24}, "electron_density_of_states_mass_mₑ": 0.23, "effective_density_of_conduction_states_at_300_K_per_cm3": 2.8e+18, "conduction_bottom_at": "Γ", "distance_to_the_next_conduction_band_eV": 3.05, "hole_mass_mₑ": 1.0, "hole_masses_by_direction_mₑ": {"along a": 0.59, "along c": 1.2, "along b": 2.3}, "hole_density_of_states_mass_mₑ": 2.0, "effective_density_of_valence_states_at_300_K_per_cm3": 7.3e+19, "valence_top_at": "Γ", "distance_to_the_next_valence_band_eV": 0.0}, "structure": {"cell": {"a": 3.151, "b": 9.452, "c": 4.451}, "sites": [["Ga", "4d", 0, 0.3341, 0], ["Al", "2a", 0, 0, 0.0011], ["N", "2b", 0, 0.5, 0.7377], ["N", "4d", 0, 0.1627, 0.7565]], "relaxed_in": "r²SCAN", "starting_structure": "a calculated one from the Alexandria database"}, "ground_state": {"method": "r²SCAN", "program": "dft", "energy_above_hull_meV_per_atom": 13, "magnetic_order": "none"}, "run_times": {"this_property": ["r²SCAN single point with band energies, 5 runs (6 atoms, 135 k-points): from 4 s (bands at 162 k-points) to 13 s (bands at 320 k-points) on 4 vCPUs, summing to 36 s.", "BoltzTraP2, band interpolation and Boltzmann transport (6 atoms, 4 bands, 672 irreducible k-points): 11 s on 4 vCPUs (Intel Xeon).", "Together these used 3.1 vCPU-minutes."]}}